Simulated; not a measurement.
{"formula": "Zr10WSb5", "space_group": "I422", "property": "plasma frequency and Fermi velocity", "method": {"name": "r²SCAN", "program": "The DFT code and BoltzTraP2 26.3.1", "known_error": "In our tests on 28 metals, its plasma frequencies missed the measured ones by 13% in the median and were mostly too high, most of all in the magnets Fe and FeSn, at 1.7 and 2.6 times the measured."}, "notes": ["BoltzTraP2 interpolated the bands from 430 irreducible k-points. The sums over the Fermi surface are at 300 K, without spin–orbit coupling. The plasma frequency is Drude's, unscreened. All electrons are taken to have one mean free path λ, which isn't calculated. Correlations that make electrons heavier are left out."], "values": {"plasma_frequency_eV": 2.27, "rms_fermi_velocity_1e5_m_per_s": 2.37, "resistivity_times_mean_free_path_1e-16_ohm_m2": 24.5, "lowest_plasma_frequency_eV": 1.48, "highest_plasma_frequency_eV": 3.33, "resistivity_times_mean_free_path_along_best_axis_1e-16_ohm_m2": 11.9, "resistivity_times_mean_free_path_along_worst_axis_1e-16_ohm_m2": 52.1}, "structure": {"cell": {"a": 11.198, "c": 5.632}, "sites": [["Zr", "4c", 0, 0.5, 0], ["Zr", "16k", 0.0772, 0.215, 0.2418], ["W", "2a", 0, 0, 0], ["Sb", "2b", 0, 0, 0.5], ["Sb", "8j", 0.1624, 0.6624, 0.25]], "relaxed_in": "r²SCAN", "starting_structure": "a calculated one, made by putting other elements into a structure from the Materials Project or the Crystallography Open Database and relaxing it with the learned potential PET-OMat"}, "ground_state": {"method": "r²SCAN", "program": "dft", "energy_above_hull_meV_per_atom": 40, "magnetic_order": "none"}, "notes_on_the_results": {"notes": ["The plasma frequency is 1.48 eV in the ab plane and 3.33 along c, with a root mean square of 2.27. On their own k-mesh, these sums have 0.78 states per eV and atom at the Fermi level.", "The resistivity times λ is 52.1 × 10⁻¹⁶ Ω m² in the ab plane and 11.9 along c, with a harmonic mean of 24.5."]}, "run_times": {"this_property": ["r²SCAN single point with band energies, 7 runs (16 atoms, 160 k-points): from 15 s (bands at 36 k-points) to 1.7 min (bands at 320 k-points) on 16 vCPUs (AMD EPYC), summing to 7.2 min.", "BoltzTraP2, band interpolation and Boltzmann transport, 4 runs (16 atoms): from 4 s (8 bands, 36 irreducible k-points) to 4 s (9 bands, 430 irreducible k-points) on 4 vCPUs (AMD EPYC), summing to 16 s.", "Together these used 1.9 vCPU-hours."]}}